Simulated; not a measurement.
{"formula": "BaBiO3", "space_group": "R3", "property": "band gap", "method": {"name": "HSE06, without phonons or spin–orbit coupling, but for the values that name the coupling", "program": "dft", "known_error": "In our tests on 150 semiconductors to which it gave 1 to 4 eV, HSE06 missed the measured gap by 0.3 eV on average, and was up to about 1 eV too narrow in ionic ones."}, "notes": ["HSE06's band edges were sought on its k-mesh, at points where the ground state's bands lie at or near their edges, and where its own levels pointed to a narrower gap. So a place that symmetry doesn't fix is usually taken from those bands, and is only rough.", "The change that spin–orbit coupling makes to the gap is from HSE06 made self-consistent with it.", "Coordinates of k are in the reciprocal axes of the conventional cell."], "caution": "The crystal's structure or ground state is in some doubt; see the notes after the results.", "structure": {"cell": {"a": 6.119, "c": 16.812}, "sites": [["Ba", "3a", 0, 0, 0], ["Ba", "3a", 0, 0, 0.2595], ["Bi", "3a", 0, 0, 0.4737], ["Bi", "3a", 0, 0, 0.7827], ["O", "9b", 0.0659, 0.3884, 0.5281], ["O", "9b", 0.0804, 0.7446, 0.3841]], "relaxed_in": "r²SCAN", "starting_structure": "a calculated one from the Alexandria database"}, "values": {"band_gap_eV": 2.76, "gap_type": "indirect", "valence_top_at": "near k = (0.61, −0.29, 0.72)", "conduction_bottom_at": "zone-boundary point k = (0, 0.5, 1)", "least_direct_gap_eV": 2.85, "least_direct_gap_at": "near k = (0.56, −0.42, 0.96)", "band_gap_with_spin_orbit_eV": 2.74, "least_direct_gap_with_spin_orbit_eV": 2.81}, "ground_state": {"method": "r²SCAN", "program": "dft", "energy_above_hull_meV_per_atom": 91, "band_gap_eV": 2.0, "band_gap_with_spin_orbit_eV": 1.99, "magnetic_order": "none"}, "notes_on_the_results": {"notes": ["The remaining notes are on the crystal's structure and ground state.", "The crystal lies 91 meV per atom above another structure of this formula, a measured one (COD 2100570) in space group C2/m."]}, "run_times": {"this_property": ["HSE06 single point with band energies, 2 runs (10 atoms): 24 s (25 k-points, bands at 3 k-points) and 32 s (4×4×4 k-mesh, bands at 2 k-points) on 16 vCPUs (Intel Xeon).", "HSE06+SOC single point with band energies (10 atoms, 25 k-points, bands at 3 k-points): 2.6 min on 16 vCPUs (Intel Xeon).", "Together these used 57 vCPU-minutes."]}}